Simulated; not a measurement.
{"formula": "VP4", "space_group": "C2/c", "property": "barrier to an atom's migration", "of": {"atom": "P", "mechanism": "vacancy", "path": "the easiest"}, "method": {"name": "HSE06 in a supercell, on paths from nudged elastic bands in the learned potential PET-OMat", "program": "The DFT code, with UPET 0.3.1 and ASE 3.30 for the paths", "known_error": "In our tests on 21 barriers of charged defects in insulators, nearly all of them vacancies, HSE06 missed the measured one by 0.16 eV on average and was too low in 17, where r²SCAN missed by 0.13 eV; none of those defects was neutral; none of those tests was on a magnet."}, "notes": ["The barrier is the least energy, above the lowest form of one isolated vacancy, at which the hops that were found join into an endless path. The energy to make the vacancy, its binding to other defects, and zero-point motion are left out.", "The potential's own figures and the size corrections come from structures that the learned potential PET-OMat relaxed and DFT didn't. The potential was trained on PBE.", "Each energy has its own size correction, for the strain between the defect and its periodic copies, which the potential finds in a cell of 240 atoms.", "HSE06 samples the supercell's whole zone with a mesh of 6 k-points.", "An element's sites are numbered in the order in which the structure lists them.", "The search follows a limited number of forms and hops, and can miss a lower path.", "Fixed settings of the search for hops, unless a run says otherwise: BFGS relaxes the defect's forms to 0.015 eV/Å or for 150 steps, whichever comes first. Each hop is first relaxed halfway along, in up to 5 of the roomiest ways past the atoms in between. Only hops that may bear on a barrier, and a few more, get a band, by one of those ways. Another way gets one only if its middle lies below that band's top, so a lower way can be missed. A band starts with 5 to 9 images between its ends, and has springs of 1 eV/Å² and the improved tangent. FIRE moves it to 0.3 eV/Å or for 25 steps, and then, with its top image climbing and looser limits for the others, to 0.04 eV/Å or for 80 steps. A band that passes a resting place is split there. A top image that hasn't settled is then moved on its own, by BFGS. A hop is given up if its ends relax to other places, if over 0.12 eV/Å is left on its top image, or if an atom jumps over 2.2 Å between images. In a larger cell BFGS relaxes each form and saddle to 0.01 eV/Å or for 110 steps, with a saddle kept from moving along its unstable mode, or along its band if none is found. It counts as lost there if its fastest atom's distance to one of its 4 nearest neighbours changes by over 0.3 Å. Any band still running 120 minutes into the search is stopped, and so is any relaxation at 180 minutes.", "Fixed settings of the denser bands in PET-OMat: up to 12 hops that still have no saddle, and may decide the easiest path or the barrier that was asked for, get such bands from two starts, and keep the lower. Those have 7 to 35 images between their ends, whatever number the run has set, and springs of 5 eV/Å². FIRE moves them whole for up to 250 steps, and only then do their top images climb, by BFGS. They are given up 220 minutes into the search, and in this potential the search's other two limits on time are 180 minutes longer than usual.", "Fixed settings of DFT's correction of a hop: it takes up to 10 quasi-Newton steps, which start from the potential's force constants and move no atom over 0.2 Å. They end once the next is predicted to change the energy by under 0.02 eV, or 0.06 after the last that is allowed, and that change is added. A saddle whose first forces reach 0.15 eV/Å (rms) is also tested by a step off it, if any step is left. HSE06 takes its own such steps after the semilocal functional's, from that one's geometry and force constants wherever it has settled the cell.", "The remaining notes are on the crystal's structure and ground state.", "r²SCAN can choose the wrong magnetic order, or give one to a crystal that really has none."], "caution": "Some of these results are doubtful; see the notes after them.", "structure": {"cell": {"a": 5.308, "b": 11.088, "c": 6.072, "beta": 112.01}, "sites": [["V", "4e", 0, 0.0678, 0.25], ["P", "8f", 0.2227, 0.4112, 0.3228], ["P", "8f", 0.223, 0.2705, 0.8135]], "relaxed_in": "r²SCAN", "starting_structure": "a measured one from the Crystallography Open Database"}, "values": {"barrier_eV": 0.52, "path_crosses_the_crystal": "along [101]", "hops_calculated_in_DFT": [{"between": "P2 and P2", "length_Å": 2.2, "direction": "in the ac plane", "saddle_above_the_lowest_form_eV": 0.52}], "neighbours_of_the_moving_atom": {"at_the_limiting_saddle": "5 V at 3.38 to 3.68 Å and 4 P at 2.30 to 2.45 Å", "nearest_other_atom_there": "P at 3.68 Å", "nearest_V_there_had_they_not_moved": "3.37 to 3.61 Å", "nearest_V_when_it_is_on_its_lattice_site": "1 at 2.44 Å"}, "size_correction_in_the_barrier_eV": -0.02, "by_the_learned_potential_alone": {"barrier_eV": 0.6, "energies_along_the_limiting_hop_without_size_correction_eV": [0.0, 0.17, 0.55, 0.61, 0.55, 0.18, 0.01], "limiting_hop_bows_by_Å": 0.3}}, "ground_state": {"method": "r²SCAN", "program": "dft", "energy_above_hull_meV_per_atom": 0, "magnetic_order": "antiferromagnetic"}, "notes_on_the_results": {"notes": ["The supercell has 60 atoms and repeats every 9.4 Å, with the crystal's lattice held. The supercell is neutral, but its vacancy may pass charge to the crystal's bands, and a real one may be charged. The lattice is r²SCAN's, and HSE06's own could give another barrier.", "As the potential relaxes it, without DFT, the vacancy is lowest at P2. It is 0.33 eV higher at P1.", "The path also needs 1 other kind of hop, with a lower saddle, which this calculation left to the potential.", "For comparison, r²SCAN by the DFT code puts the limiting saddle 0.65 eV above the same form of the vacancy, with the same correction for the cell's size, where HSE06 has 0.52.", "The supercell's net moment is 1.0 μB with the vacancy at rest, and 1.0 at the saddle. Each was started from one pattern of spins, and other states of the spins or orbitals, which weren't searched, could shift the barrier.", "On the vacancy as r²SCAN had relaxed it, HSE06 found forces of 0.33 eV/Å (rms), and took 2 steps, which moved atoms by up to 0.07 Å. On the saddle as r²SCAN had relaxed it, HSE06 found forces of 0.35 eV/Å (rms), and took 2 steps, which moved atoms by up to 0.05 Å.", "Of 27 candidate hops, the potential has a finished band for 22. With no correction for the cell's size, it has the limiting hop's top at 0.61 eV. The lowest hops that this calculation left to the potential are one from P2 to P2, of 2.22 Å, with its top at 0.38 eV; one from P2 to P1, of 2.24 Å, at 0.70 eV; one from P1 to P1, of 2.19 Å in the ac plane, at 1.25 eV. Those with no finished band include one from P2 to P1, of 4.86 Å, whose roughly relaxed middle lies at 2.41 eV.", "HSE06's barrier was sought only for the easiest path. In the semilocal functional, the easiest path takes 0.65 eV, and joining hops into one network in all three directions takes 2.51 eV without a size correction, by a calculation that rests partly on structures which only the potential relaxed.", "For such a defect a potential can be much farther from DFT than for a simple ion in a salt. To the potential this lattice is stretched, with a mean tension of 3.0 GPa, which can shift its own values. PET-OMat takes no spins as input, and learned mostly from parallel ones.", "In the supercell the potential has 0.61 eV for the saddle that limits its own easiest path, and on the same structures, with no atom moved, a second potential, MACE-MPA-0, has 0.60 eV.", "The remaining notes are on the crystal's structure and ground state.", "Calculated moments can open a gap as narrow as this crystal's in one that is really a metal, as r²SCAN's do in TaSe₂, though a real gap may also be wider."]}, "run_times": {"this_property": ["HSE06 single point, 8 runs (spin-polarised): from 26 s (20 atoms, 24 k-points) to 3.7 min (59 atoms, 6 k-points) on 16 vCPUs (AMD EPYC), summing to 23 min.", "r²SCAN single point (20 atoms, 24 k-points, spin-polarised): 13 s on 4 vCPUs (AMD EPYC).", "r²SCAN single point, 3 runs (59 atoms, 6 k-points, spin-polarised): 15 to 26 s each on 16 vCPUs (AMD EPYC), summing to 59 s.", "The learned potential PET-OMat, relaxations and nudged elastic bands for a vacancy's hops, then single points of the smaller cell in MACE-MPA-0 (59 atoms, at least 22 paths, minima and saddles relaxed again with 239 atoms): 21 min on 16 vCPUs (Intel Xeon).", "The learned potential PET-OMat, finite-difference Hessian to precondition DFT's steps, 2 runs (59 atoms): 36 s each on 4 vCPUs (AMD EPYC).", "r²SCAN single point, 2 runs (59 atoms, 6 k-points, spin-polarised): 22 to 28 s each on 16 vCPUs (AMD EPYC).", "Together these used 12 vCPU-hours."]}}